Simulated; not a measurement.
{"formula": "Sc2PdAl", "space_group": "P4/mmm", "property": "optical response and colour of a metal", "method": {"name": "r²SCAN", "program": "dft", "known_error": "In our tests on 21 metals, its reflectance near 633 nm missed the measured one by 4 percentage points in the median, but by 19 to 28 in copper, TiN and AuAl₂, and in an earlier test by 38 in VN."}, "notes": ["The spectrum is that of independent particles, without local fields or spin–orbit coupling. The free electrons' damping isn't calculated, but taken as 0.1 eV. The transitions between bands are smeared by 0.1 eV, and their lifetimes, which would smooth peaks and dips, are left out.", "A reflectance is a flat surface's at normal incidence, and the colour is that of its mirror reflection in daylight. They and ε are means over polarisations. The film is free-standing and has that mean ε, and the sunlight is AM1.5G. The sphere is far smaller than the wavelength, and a value for a range is a mean over photon energy.", "The lowest plasmon is taken as the first energy at which ε₁ rises through zero with an ε₂ under 2, or under 5 if that zero is sharp. The strongest peak of energy loss can lie far higher. Over 8 eV ε₁ often grazes zero, so the plasmon can be many eV wide, and another zero could have counted. Its energy hasn't been tested against measurement."], "structure": {"cell": {"a": 3.365, "c": 6.57}, "sites": [["Sc", "2g", 0, 0, 0.2397], ["Pd", "1c", 0.5, 0.5, 0], ["Al", "1d", 0.5, 0.5, 0.5]], "relaxed_in": "r²SCAN", "starting_structure": "a calculated one from the Alexandria database"}, "values": {"unscreened_plasma_energy_of_free_electrons_eV": 4.08, "least_unscreened_plasma_energy_over_polarisations_eV": 3.63, "polarisation_of_plasmon_and_onset": "across c", "lowest_plasmon_eV": 13.42, "interband_onset_eV": null, "reflectance_percent": {"450 nm": 48, "550 nm": 49, "633 nm": 54, "650 nm": 55}, "permittivity_at_633_nm": {"ε1": -2.8, "ε2": 16}, "interband_ε2": {"0.5 eV": 33, "0.75 eV": 35, "1 eV": 38, "1.25 eV": 30, "1.5 eV": 20, "2 eV": 16, "3 eV": 11, "5 eV": 11}, "plasmonic_quality_−ε1/ε2_at_633_nm": 0.17, "colour_CIELAB": {"L*": 77, "a*": 1, "b*": 3, "C*": 3}, "sunlight_absorbed_by_an_opaque_piece_percent": 43, "daylight_through_a_10_nm_film_percent": 29, "width_of_hyperbolic_range_eV": 0.0, "absorption_of_a_small_sphere_in_water_um2_per_um3": {"400 to 700 nm": 20, "700 to 1350 nm": 5.7}, "mean_interband_ε2_from_800_to_2500_nm": 32}, "ground_state": {"method": "r²SCAN", "program": "dft", "energy_above_hull_meV_per_atom": 19, "magnetic_order": "none"}, "notes_on_the_results": {"notes": ["The free electrons' plasma energy is 4.08 eV (4.3 across c and 3.6 along c). The plasmon is given for light polarised across c, where the crystal conducts best. That polarisation's ε₁ first rises through zero at 3.62 eV, but with an ε₂ of 7.6 that is too damped to count as a plasmon. The lowest zero that is sharp, or has little loss, is the plasmon at 13.42 eV.", "Up to 8 eV, the mean ε₂ of the transitions between bands has local peaks of 38 at 1.0 eV and 12 at 4.6 eV. For light polarised across c, the ε₂ of the transitions between bands is already over 1 at 0.3 eV, the lowest energy that is looked at, so no onset is given. A clear window, in which it stays under 1 just above the plasmon, is looked for only where the plasmon lies under 5 eV.", "At 633 nm, depending on the polarisation, it reflects 52% across c and 58% along c, a contrast of 5 points by the unrounded values.", "Between 0.5 and 5 eV, a small sphere of it in water absorbs with its most prominent peak at 3.53 eV, where its cross-section for each volume is 40 μm² per μm³ and ε is −0.79 + 8.0i for the polarisation that absorbs most. The sphere's plasmon needs ε₁ near −3.5 and a small ε₂.", "From 0.54 eV to 1.03 eV, ε₁ is negative for one polarisation and positive for another, and that is the widest of several such stretches. But to count as hyperbolic it has to be larger in size than ε₂ in both, and no such range is 0.05 eV wide. Within that stretch it comes nearest at 0.79 eV, where ε is −7.2 + 35i across c and 8.5 + 44i along c."]}, "run_times": {"this_property": ["r²SCAN single point with independent-particle optics (4 atoms, 810 k-points, 38 empty bands, k·p interpolation between the k-points): 5.7 min on 4 vCPUs (AMD EPYC)."]}}